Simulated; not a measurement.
{"series": "Br on As's site in different crystals", "what_changes": "the host, in order of its band gap", "about": "These values are gathered from the members' own records, and the series may have further members that aren't given here. A pair of members is compared in the methods that have both. The methods disagree on it if two put it in opposite orders, each by more than any stated margin, and it's otherwise too close to tell if one is within that margin. Signs are counted likewise. A percentage is null where the mean size is within the margin. Agreement between methods doesn't show that they're right.", "quantities": [{"quantity": "the donor level, at which it stops being positive, in eV below the conduction-band bottom", "methods_and_checks": ["Each member is one guest atom in a supercell at one k-point, corrected for the cell's size, and usually by a larger cell in r²SCAN, which in narrow gaps has four. With VASP its structures were searched for in PBEsol and relaxed in r²SCAN, with rVV10 where that is named. The hybrids HSE06 and DD-RSH-CAM, in our DFT code, start mainly from those and from each other's, and r²SCAN's levels are set against HSE06's band edges, so the three aren't independent. Spin–orbit coupling is left out. Where an element has several sites, members may be on different ones. A value that isn't settled is left out, and the members' own records have further doubts. On 104 measured levels r²SCAN was 14% of the gap off on average, which passed our mark. It missed on 3d metals on a site and in Ge. On 105 measured levels HSE06 was 13% of the gap off on average, which passed our mark. It missed on 3d metals on a site, on interstitials and in Ge. On 98 measured levels DD-RSH-CAM was 16% of the gap off on average, which passed our mark. It missed on 3d metals on a site, on interstitials, in Ge, on single acceptors, on interstitial hydrogen and on 3d metals. The tests of the method as it's run here weren't blind: the calculation, and our rules for which values count, were refined after results on those cases had been seen, though nothing was fitted to them. In earlier blind tests against measurement, all three passed our mark on hydrogen and missed it on single donors, and r²SCAN passed it on 3d metals and missed it on single acceptors. A level in the gap is never negative, so the tally of signs says nothing here."], "members": [{"member": "InAs (F-43m)", "note": "A hydrogen-like model gives it in each method.", "r²SCAN+rVV10": 0.0, "HSE06": 0.0, "DD-RSH-CAM": 0.0}, {"member": "In3AlAs4 (P-43m)", "note": "A hydrogen-like model gives it in each method.", "r²SCAN+rVV10": 0.0, "HSE06": 0.0, "DD-RSH-CAM": 0.0}, {"member": "GaAs (F-43m)", "note": "It isn't settled in HSE06. It has no larger supercell.", "r²SCAN": 0.02, "DD-RSH-CAM": 0.23}, {"member": "Ga7AlAs8 (F-43m)", "note": "A hydrogen-like model gives it in r²SCAN. It isn't settled in HSE06 and DD-RSH-CAM.", "r²SCAN": 0.01}, {"member": "Ga3AlAs4 (P-43m)", "note": "It is (+2/0) in each method.", "r²SCAN": 0.28, "HSE06": 0.22, "DD-RSH-CAM": 0.41}, {"member": "BAs (F-43m)", "r²SCAN": 0.63, "HSE06": 0.73, "DD-RSH-CAM": 0.69}, {"member": "Al8SbAs7 (F-43m)", "note": "It is (+2/0) in each method.", "r²SCAN": 0.49, "HSE06": 0.53, "DD-RSH-CAM": 0.61}, {"member": "GaAlAs2 (P-4m2)", "note": "It is (+2/0) in HSE06.", "r²SCAN": 0.44, "HSE06": 0.39, "DD-RSH-CAM": 0.5}, {"member": "AlAs (F-43m)", "r²SCAN": 0.23, "HSE06": 0.27, "DD-RSH-CAM": 0.35}, {"member": "InAl3As4 (P-43m)", "note": "It is (+2/0) in each method.", "r²SCAN": 0.66, "HSE06": 0.66, "DD-RSH-CAM": 0.72}], "agreement": {"margin": 0.05, "all methods": {"on_each_member's_sign": {"agree": 6, "disagree": 0, "too_close_to_tell": 3}, "on_each_pair's_order": {"agree": 30, "disagree": 0, "too_close_to_tell": 4}}, "HSE06 against DD-RSH-CAM": {"on_each_member's_sign": {"agree": 6, "disagree": 0, "too_close_to_tell": 2}, "on_each_pair's_order": {"agree": 25, "disagree": 0, "too_close_to_tell": 3}, "mean_difference": -0.06, "mean_absolute_difference_as_percent_of_the_mean_size": 17.1, "mean_absolute_difference_in_changes_between_members_as_percent_of_their_mean_size": 25.9}, "r²SCAN against DD-RSH-CAM": {"on_each_member's_sign": {"agree": 6, "disagree": 0, "too_close_to_tell": 1}, "on_each_pair's_order": {"agree": 18, "disagree": 0, "too_close_to_tell": 3}, "mean_difference": -0.109, "mean_absolute_difference_as_percent_of_the_mean_size": 21.7, "mean_absolute_difference_in_changes_between_members_as_percent_of_their_mean_size": 27.7}, "r²SCAN+rVV10 against DD-RSH-CAM": {"on_each_member's_sign": {"agree": 0, "disagree": 0, "too_close_to_tell": 2}, "on_each_pair's_order": {"agree": 0, "disagree": 0, "too_close_to_tell": 1}, "mean_difference": 0.0, "mean_absolute_difference_as_percent_of_the_mean_size": null, "mean_absolute_difference_in_changes_between_members_as_percent_of_their_mean_size": null}}}, {"quantity": "formation energy from the elements at 0 K, with the Fermi level in mid-gap, in eV", "methods_and_checks": ["The guest comes from its element at 0 K, and any atom that it replaces returns to its own, so no compound limits their chemical potentials. The Fermi level is in the middle of HSE06's gap, and each method has its own lowest charge there. The elements have r²SCAN's structures and magnetic orders in each method, but for weak moments and moves worth under 0.05 eV, and any change that r²SCAN found in a larger supercell is added in each. Unless it's noted otherwise, the r²SCAN and rev-vdW-DF2 values are VASP's, shifted by our DFT code's difference from it on single points in r²SCAN. The HSE06 value comes from the same code and supercells as its levels, with no dispersion forces. The rev-vdW-DF2 value comes from single points in VASP on r²SCAN's structures and spins, at each charge within 0.5 eV of the lowest in r²SCAN. HSE06's and rev-vdW-DF2's formation energies haven't been checked against measurements."], "members": [{"member": "InAs (F-43m)", "r²SCAN+rVV10": -0.4, "HSE06": -0.44, "rev-vdW-DF2": -0.4}, {"member": "In3AlAs4 (P-43m)", "r²SCAN+rVV10": 0.13, "HSE06": 0.08, "rev-vdW-DF2": 0.09}, {"member": "GaAs (F-43m)", "note": "It has no larger supercell.", "r²SCAN": 1.26, "HSE06": 1.18, "rev-vdW-DF2": 1.21}, {"member": "Al2SbAs (P-4m2)", "r²SCAN+rVV10": 1.26, "HSE06": 1.33, "rev-vdW-DF2": 1.17}, {"member": "Ga7AlAs8 (F-43m)", "r²SCAN": 1.23, "HSE06": 1.13, "rev-vdW-DF2": 1.15}, {"member": "Al4Sb3As (P-43m)", "r²SCAN+rVV10": 1.46, "rev-vdW-DF2": 1.36}, {"member": "Ga3AlAs4 (P-43m)", "r²SCAN": 1.31, "HSE06": 1.25, "rev-vdW-DF2": 1.25}, {"member": "BAs (F-43m)", "r²SCAN": 4.75, "HSE06": 4.96, "rev-vdW-DF2": 4.62}, {"member": "Al8SbAs7 (F-43m)", "r²SCAN": 1.26, "HSE06": 1.3, "rev-vdW-DF2": 1.19}, {"member": "GaAlAs2 (P-4m2)", "r²SCAN": 1.33, "HSE06": 1.28, "rev-vdW-DF2": 1.27}, {"member": "AlAs (F-43m)", "r²SCAN": 1.35, "HSE06": 1.34, "rev-vdW-DF2": 1.28}, {"member": "InAl3As4 (P-43m)", "r²SCAN": 1.35, "HSE06": 1.33, "rev-vdW-DF2": 1.29}], "agreement": {"margin": 0.1, "all methods": {"on_each_member's_sign": {"agree": 11, "disagree": 0, "too_close_to_tell": 1}, "on_each_pair's_order": {"agree": 32, "disagree": 0, "too_close_to_tell": 26}}, "HSE06 against rev-vdW-DF2": {"on_each_member's_sign": {"agree": 10, "disagree": 0, "too_close_to_tell": 1}, "on_each_pair's_order": {"agree": 30, "disagree": 0, "too_close_to_tell": 25}, "mean_difference": 0.0564, "mean_absolute_difference_as_percent_of_the_mean_size": 5.5, "mean_absolute_difference_in_changes_between_members_as_percent_of_their_mean_size": 10.6}, "r²SCAN against rev-vdW-DF2": {"on_each_member's_sign": {"agree": 8, "disagree": 0}, "on_each_pair's_order": {"agree": 9, "disagree": 0, "too_close_to_tell": 19}, "mean_difference": 0.0725, "mean_absolute_difference_as_percent_of_the_mean_size": 4.4, "mean_absolute_difference_in_changes_between_members_as_percent_of_their_mean_size": 2.8}, "r²SCAN+rVV10 against rev-vdW-DF2": {"on_each_member's_sign": {"agree": 3, "disagree": 0, "too_close_to_tell": 1}, "on_each_pair's_order": {"agree": 6, "disagree": 0}, "mean_difference": 0.0575, "mean_absolute_difference_as_percent_of_the_mean_size": 7.6, "mean_absolute_difference_in_changes_between_members_as_percent_of_their_mean_size": 5.5}}}]}